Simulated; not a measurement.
{"formula": "Sr2YbMoO6", "space_group": "P2_1/c", "property": "refractive index and optical absorption", "method": {"name": "r²SCAN+U by independent particles, moved to HSE06's gap, without excitons, local fields, phonons or spin–orbit coupling", "program": "dft", "known_error": "We have no test on compounds of ytterbium, and in our tests on 54 other crystals with direct gaps over 1.2 eV, it missed the refractive index measured below the gap by 3% on average."}, "notes": ["Spin–orbit coupling, which is left out, splits a partly filled f shell, and may change the gap and this spectrum markedly.", "The onsets share the error of HSE06's gap. In our one test on a magnet of a 4d or 5d metal HSE06's gap was about 2 eV wider than the measured one, and in 44 magnetic insulators of 3d metals it missed by 0.7 eV on average.", "Coordinates of k are in the reciprocal axes of the conventional cell.", "The remaining notes are on the crystal's structure and ground state.", "r²SCAN binds trivalent Yb too weakly, by about 0.6 eV for each Yb atom beyond its usual error, and divalent YbCl₂ by 0.4, in our tests against measurement. It also puts Yb's filled 4f levels too high, which narrows the gap of a compound of divalent Yb or closes it.", "Beside the open 4f shell of trivalent Ce, Eu or Yb, the gap in r²SCAN+U usually opens at the 4f levels, and was 4 to 8 times too narrow in our tests on five oxides.", "r²SCAN+U can choose the wrong magnetic order, or give one to a crystal that really has none."], "caution": "Some of these results are doubtful; see the notes after them.", "values": {"refractive_index_at_long_wavelengths": 2.47, "electronic_permittivity": 6.1, "refractive_index_at_589_nm": 1.93, "refractive_index_at_589_nm_by_polarisation": {"nearly perpendicular to the ab plane": 1.67, "at 3° from a": 2.01, "along b": 2.07}, "birefringence_at_long_wavelengths": 0.229, "birefringence_at_589_nm": 0.4, "abbe_number": null, "onset_of_direct_absorption_at_1_per_μm_eV": 1.35, "onset_above_band_gap_eV": 0.12, "onset_of_direct_absorption_at_10_per_μm_eV": 1.45, "direct_absorption_at_589_nm_per_μm": 1.8, "efficiency_of_an_ideal_solar_cell_0.5_μm_thick_by_direct_absorption_percent": 25.6}, "structure": {"cell": {"a": 5.761, "b": 5.788, "c": 9.974, "beta": 124.74}, "sites": [["Sr", "4e", 0.2569, 0.0343, 0.752], ["Yb", "2a", 0, 0, 0], ["Mo", "2d", 0.5, 0, 0.5], ["O", "4e", 0.1894, 0.0174, 0.2632], ["O", "4e", 0.2681, 0.694, 0.0354], ["O", "4e", 0.3421, 0.2229, 0.0401]], "relaxed_in": "r²SCAN+U (U = 2.7 eV on Mo)", "starting_structure": "a calculated one from the Open Quantum Materials Database"}, "ground_state": {"method": "r²SCAN+U", "program": "dft", "energy_above_hull_meV_per_atom": 0, "magnetic_order": "ferrimagnetic"}, "notes_on_the_results": {"notes": ["The shift to HSE06's gap, of 1.11 eV, is probably set by d or f levels. It would then be false for the other transitions, and this spectrum far from the real one.", "Every transition is moved up by 1.11 eV, which makes the least direct gap 1.35 eV, as in HSE06. The band gap in HSE06 is 1.23 eV, and without phonons nothing is absorbed between the two.", "The transition across r²SCAN+U's least direct gap, at the zone-boundary point k = (0.5, 0, 0), is forbidden or nearly so: its Kane energy 2|p|²/m is under 0.01 eV. No transition at that point up to 3.0 eV higher has a mean Kane energy of 1 eV.", "The polarisations' onsets lie close together: their spread, from where one reaches 1 per μm to where all do, is 0.02 eV.", "Up to 8 eV, the mean ε₂, smoothed, has 5 peaks, of which the lowest in energy and the most prominent are 9.6 at 1.6 eV, 2.5 at 2.6 eV, 1.8 at 4.2 eV and 4.0 at 5.8 eV.", "Light of 589 nm lies above the direct gap, so the index there is the real part of a complex one, which we haven't tested and which can change fast with the wavelength. The mean index rises by 1.9956 from 656 to 486 nm, for an Abbe number of 0.5, which doesn't count, since the crystal absorbs at or near those wavelengths.", "Sunlight (AM1.5G) offers 38.6 mA/cm² above the band gap of 1.23 eV, of which a film 500 nm thick on a mirror, with no reflection at its front, absorbs 30.1 by direct transitions. With only the radiative loss of a perfect absorber with that gap, a film's efficiency would be 25.6%. That is as uncertain as the absorption near the edge.", "The shift exceeds the gap that it corrects, so the strength of the absorption near the edge is uncertain. Where that absorption is strong, the index is uncertain too, even at long wavelengths. In a magnet one shift for all transitions is crude, and those within an ion's own shell, which colour many such crystals, are missing. r²SCAN+U misplaces the f levels of Yb, so the transitions from or to them are unreliable.", "HSE06 can hold up moments and open a false gap in a compound of a 4d or 5d metal that is really a metal, as many ruthenates and molybdates are.", "The remaining notes are on the crystal's structure and ground state.", "A further run with spin–orbit coupling ended with markedly other moments than the ground state's, which may or may not be the coupling's doing."]}, "run_times": {"this_property": ["HSE06 single point with band energies (20 atoms, 30 k-points, bands at 7 k-points, spin-polarised): 24 min on 16 vCPUs (AMD EPYC).", "r²SCAN+U single point with independent-particle optics, with its SCF unconverged, 2 runs (20 atoms, 192 k-points, 100 empty bands, spin-polarised): 3.8 to 8.1 min each on 16 vCPUs (AMD EPYC).", "r²SCAN+U single point with independent-particle optics (20 atoms, 192 k-points, 100 empty bands, spin-polarised): 27 min on 32 vCPUs (AMD EPYC).", "r²SCAN+U single point with independent-particle optics (20 atoms, 192 k-points, 1 k-point for the optics, 64 empty bands, spin-polarised): 36 min on 16 vCPUs (AMD EPYC).", "Together these used 34 vCPU-hours."]}}